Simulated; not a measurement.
{"formula": "Y6NiBi2", "space_group": "P-62m", "property": "magnetic ground state among collinear orders", "method": {"name": "r²SCAN+rVV10", "program": "dft", "known_error": "On metals with no moment on V to Ni or in an f shell in our tests, it told rightly whether a magnet has a net moment or is an antiferromagnet in 4 of 7, gave moments to 7 of 18 that have no magnetic order, and made weak magnets' moments several times too large. Its competing phases and elements may have used any of our builds. Put on one zero, their energies agreed within 0.13 meV per atom in nine of ten, but about one magnetic run in fifty ended in another state."}, "notes": ["The moments are spins alone, and a site's is that within a sphere whose radius is about 0.4 of its atom's shortest bond.", "A label such as Y1 counts that element's sites, in the structure's order.", "The values with spin–orbit coupling rest on a further run, with no atom moved and the spins started along c. All the others leave it out.", "The polarisation is averaged over about 0.1 eV.", "Moments that are too large can reverse the polarisation's sign, as they do in iron.", "In our tests, without rVV10, r²SCAN made most magnetic metals' net moments too large, a few by over half. A weak moment can be several times too large, and even a large one may not be real."], "caution": "Some of these results are doubtful; see the notes after them.", "values": {"magnetic_order": "ferromagnetic", "kind_of_order_is_decided_in_this_method": true, "net_moment_μB_per_formula_unit": 4.4, "magnetisation_T": 0.21, "site_moments_μB": {"Y1": 0.38, "Y2": 0.2, "Ni": 0.23, "Bi": -0.03}, "spin_polarisation_at_fermi_level_percent": 29, "with_spin_orbit": {"sizes_of_spin_moments_μB": {"Y": {"from": 0.21, "to": 0.39}, "Ni": 0.24}, "net_spin_moment_μB_per_formula_unit": 4.53}, "without_it_on_the_same_k_points": {"sizes_of_spin_moments_μB": {"Y": {"from": 0.21, "to": 0.38}, "Ni": 0.24}, "net_spin_moment_μB_per_formula_unit": 4.51}, "list_of_orders": [{"order": "parallel spins", "energy_meV_per_magnetic_atom": 0}, {"order": "no moments", "energy_meV_per_magnetic_atom": 55}]}, "structure": {"cell": {"a": 8.383, "c": 4.092}, "sites": [["Y", "3f", 0.4022, 0, 0], ["Y", "3g", 0.7651, 0, 0.5], ["Ni", "1a", 0, 0, 0], ["Bi", "2d", "1/3", "2/3", 0.5]], "relaxed_in": "r²SCAN+rVV10", "starting_structure": "a calculated one from the Open Quantum Materials Database"}, "ground_state": {"method": "r²SCAN+rVV10", "program": "dft", "energy_above_hull_meV_per_atom": 4}, "notes_on_the_results": {"notes": ["By their coarse meshes of k-points, the list's energies can be several meV off.", "This is the lowest state found from seven collinear starts. The list's distances and energies, per Y or Ni atom, are from rougher runs with fewer k-points, on the structure relaxed from parallel spins. With the two compared states relaxed and with the full k-points, the best other state lies 54 meV per Y or Ni atom higher."]}}